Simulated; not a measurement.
{"formula": "Rb(NH3)2F", "space_group": "C2/c", "property": "refractive index and optical absorption", "method": {"name": "r²SCAN by independent particles, moved to HSE06's gap, without excitons, local fields, phonons or spin–orbit coupling", "program": "dft", "known_error": "In our tests on 54 crystals with direct gaps over 1.2 eV, it missed the refractive index measured below the gap by 3% on average, while Abbe numbers were about a quarter too high, and absorption near the edge was often only half the measured."}, "notes": ["The onsets rest on HSE06's gap, which is too narrow in such halides, and leave out excitons, which lower a real edge and so take back part of that error. In our tests on five, that gap lay from 1.5 eV under the measured edge of absorption to 0.3 above it.", "The remaining notes are on the crystal's structure and ground state.", "The gap in r²SCAN is typically 20 to 30% too narrow, by our tests."], "values": {"refractive_index_at_long_wavelengths": 1.49, "electronic_permittivity": 2.22, "refractive_index_at_589_nm": 1.5, "refractive_index_at_589_nm_by_polarisation": {"at 21° from a": 1.49, "at 11° from c": 1.5, "along b": 1.51}, "birefringence_at_long_wavelengths": 0.019, "birefringence_at_589_nm": 0.021, "abbe_number": 70, "onset_of_direct_absorption_at_1_per_μm_eV": 6.38, "onset_above_band_gap_eV": 0.26, "onset_of_direct_absorption_at_10_per_μm_eV": 7.74, "direct_absorption_at_589_nm_per_μm": 0, "efficiency_of_an_ideal_solar_cell_0.5_μm_thick_by_direct_absorption_percent": 0.0}, "structure": {"cell": {"a": 6.336, "b": 11.369, "c": 5.599, "beta": 99.85}, "sites": [["Rb", "4e", 0, 0.1634, 0.25], ["N", "8f", 0.2317, 0.4275, 0.1181], ["H", "8f", 0.1039, 0.3907, 1.0077], ["H", "8f", 0.1718, 0.1417, 0.8165], ["H", "8f", 0.1831, 0.4661, 0.2629], ["F", "4e", 0, 0.7269, 0.25]], "relaxed_in": "r²SCAN", "starting_structure": "a calculated one from the Alexandria database"}, "ground_state": {"method": "r²SCAN", "program": "dft", "energy_above_hull_meV_per_atom": 18, "magnetic_order": "none"}, "notes_on_the_results": {"notes": ["Every transition is moved up by 1.02 eV, which makes the least direct gap 6.13 eV, as in HSE06. That is also its band gap.", "The transition across r²SCAN's least direct gap, at Γ, is weak: its Kane energy 2|p|²/m is 0.75 eV, as a mean over polarisations. The first transition at that point whose mean Kane energy is 1 eV or more lies 0.61 eV higher.", "Some polarisation reaches 1 per μm at 6.16 eV, and at 7.22 eV all of them do, a spread of 1.06 eV. The first polarisation lies at 33° from c and the last at 42° from a, 89° apart.", "Up to 13 eV, the mean ε₂, smoothed by 0.1 eV, has peaks of 1.3 at 9.0 eV, 1.6 at 9.9 eV and 1.5 at 10.6 eV."]}, "run_times": {"this_property": ["HSE06 single point with band energies (20 atoms, 30 k-points, bands at 4 k-points): 9 s on 16 vCPUs (Intel Xeon).", "r²SCAN single point with independent-particle optics (20 atoms, 90 k-points, 81 bands, k·p interpolation between the k-points): 41 s on 4 vCPUs (Intel Xeon).", "r²SCAN single point with independent-particle optics (20 atoms, 90 k-points, 1 k-point for the optics, 34 empty bands): 14 s on 4 vCPUs (Intel Xeon).", "Together these used 6.1 vCPU-minutes."]}}